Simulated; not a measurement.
{"formula": "TaRuRhZn", "space_group": "F-43m", "property": "surface energy and work function", "of": {"face": "(1 0 0)", "termination": "half a plane of TaZn, with RuRh at 1.53 Å beneath it as cut"}, "method": {"name": "r²SCAN on a slab", "program": "dft", "known_error": "In our r²SCAN tests, work functions were 0.2 eV too low on average and up to 0.7 (37 faces of 16 crystals), and five elements' mean surface energies within 21% of measurement; compounds' are untested."}, "notes": ["The surface stress is rough: in our test on one face of a metal, it went from 0.8 to 1.9 N/m with the mesh and the thickness.", "The cut leaves half of one plane on each side, and a face that ends in a whole plane can have very different values.", "The cut breaks 21.2 Ta–Zn (3.07 Å), 10.6 Rh–Zn (2.66 Å), 10.6 Ru–Rh (3.07 Å), 10.6 Ru–Zn (2.66 Å), 10.6 Ta–Rh (2.66 Å) and 10.6 Ta–Ru (2.66 Å) bonds per nm², for the two new faces together.", "The slab is bare and stoichiometric. A learned potential (PET-OMat) chose its cut and starting positions, from which r²SCAN relaxed it. A reconstruction may have been missed, and no other thickness was tried.", "The values leave out spin–orbit coupling."], "structure": {"cell": {"a": 6.139}, "sites": [["Ta", "4a", 0, 0, 0], ["Ru", "4c", 0.25, 0.25, 0.25], ["Rh", "4d", 0.75, 0.75, 0.75], ["Zn", "4b", 0.5, 0.5, 0.5]], "relaxed_in": "r²SCAN", "starting_structure": "a calculated one from the Alexandria database", "slab": {"atoms": 40, "thickness_A": 15.3, "surface_cell": {"a": 6.14, "b": 6.14, "gamma": 90.0}}}, "values": {"surface_energy_J_per_m2": 3.11, "work_function_eV": 3.92, "tensile_surface_stress_averaged_over_directions_N_per_m": 3.6, "outer_atoms_move_out_from_slab_middle_A": {"Ta": -0.34, "Zn": -0.02}}, "ground_state": {"method": "r²SCAN", "program": "dft", "energy_above_hull_meV_per_atom": 0, "magnetic_order": "none"}, "notes_on_the_results": {"notes": ["Another cut of this face gives 3.14 J/m², as the mean of its two sides.", "Another cut of this face gives 2.97 J/m²."]}, "run_times": {"this_property": ["The learned potential PET-OMat, first guess at the structure, which DFT may not use (4 atoms): 8 s on 4 vCPUs (AMD EPYC).", "The learned potential PET-OMat, screening and relaxations of candidate slabs, 3 runs (at most 112 atoms): from 26 s (1 face) to 70 s (8 faces) on 16 vCPUs (AMD EPYC), summing to 2.0 min.", "r²SCAN relaxation in a fixed cell, 6 runs (cell with vacuum): from 13 s (16 atoms, 81 k-points, 5 steps) to 78 s (40 atoms, 36 k-points, 5 steps) on 16 vCPUs, summing to 4.2 min.", "r²SCAN single point, 4 runs (cell with vacuum): from 37 s (20 atoms, 169 k-points) to 67 s (40 atoms, 81 k-points) on 16 vCPUs (AMD EPYC), summing to 3.6 min.", "r²SCAN single point, 6 runs: from 39 s (16 atoms, 169 k-points, cell with vacuum) to 82 s (4 atoms, 3,510 k-points) on 4 vCPUs (AMD EPYC), summing to 5.3 min.", "Together these used 3.0 vCPU-hours.", "These runs were for 6 cuts of its faces together."]}}